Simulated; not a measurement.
{"formula": "AgInF4", "space_group": "Cmmm", "property": "effective masses", "method": {"name": "r²SCAN without spin–orbit coupling or phonons, as the bare bands' conductivity masses, averaged over each edge's carriers at 300 K", "program": "The DFT code and BoltzTraP2 26.3.1"}, "notes": ["A carrier's mass is the harmonic mean over directions.", "The distance to the next band is the least at one k-point, among the states within 0.1 eV of the edge.", "Spin–orbit coupling on its heavy atoms can change the masses markedly.", "Values are capped at 50 mₑ. A heavier mass is only rough, and the interpolation's noise can make it far too light.", "Coordinates of k are in the reciprocal axes of the conventional cell.", "The remaining notes are on the crystal's structure and ground state.", "r²SCAN puts Cu's and Ag's filled d levels too high, so such a compound's gap is typically 1 to 2 eV too narrow, and can close."], "caution": "Some of these results are doubtful; see the notes after them.", "structure": {"cell": {"a": 7.474, "b": 7.681, "c": 3.363}, "sites": [["Ag", "2a", 0, 0, 0], ["In", "2c", 0.5, 0, 0.5], ["F", "4h", 0.2296, 0, 0.5], ["F", "4i", 0, 0.3277, 0]], "relaxed_in": "r²SCAN", "starting_structure": "a calculated one from the Alexandria database"}, "values": {"electron_mass_mₑ": 0.51, "electron_masses_by_direction_mₑ": {"along a": 0.47, "along c": 0.47, "along b": 0.59}, "electron_density_of_states_mass_mₑ": 0.5, "effective_density_of_conduction_states_at_300_K_per_cm3": 9e+18, "conduction_bottom_at": "Γ", "distance_to_the_next_conduction_band_eV": 4.47, "hole_mass_mₑ": 12, "hole_masses_by_direction_mₑ": {"along c": 5.0, "along a": 23, "along b": "over 50"}, "hole_density_of_states_mass_mₑ": 18, "effective_density_of_valence_states_at_300_K_per_cm3": 2e+21, "valence_top_at": "zone-boundary point k = (0, 1, 0)", "distance_to_the_next_valence_band_eV": 0.21}, "ground_state": {"method": "r²SCAN", "program": "dft", "energy_above_hull_meV_per_atom": 60, "magnetic_order": "none"}, "notes_on_the_results": {"notes": ["The valence band comes within 0.02 eV of its top at Γ too.", "Holes, whose edge lies at the zone-boundary point k = (0, 1, 0): 4.95 mₑ along c, 22.9 along a and over 680 along b, with a harmonic mean of 12.1. Their band comes within 0.02 eV of that edge at Γ, where the gap counts as direct. Their density-of-states mass, with all bands and valleys, is 18.2 mₑ. At the edge's own wavevector, the next band lies 0.78 eV lower. Among the states within 0.1 eV of the edge, that vertical distance falls to about 0.21 eV.", "The gap of these bands, 1.44 eV, is well under HSE06's with spin–orbit coupling, 2.87, so their edges may be other states than the real ones, or have other shapes.", "The remaining notes are on the crystal's structure and ground state.", "Another structure of this formula, one from OQMD in space group P2_1/c, lies 41 meV per atom below the crystal."], "on_the_method": {"known_error": "We have no test on bands as narrow as its holes', whose masses depend strongly on the functional, and whose real carriers often hop as small polarons."}}, "run_times": {"this_property": ["r²SCAN single point with band energies, 7 runs (6 atoms, 90 k-points): from 5 s (bands at 1 k-point) to 12 s (bands at 320 k-points) on 4 vCPUs (AMD EPYC), summing to 58 s.", "BoltzTraP2, band interpolation and Boltzmann transport (6 atoms, 3 bands, 435 irreducible k-points): 25 s on 4 vCPUs (Intel Xeon).", "Together these used 5.5 vCPU-minutes."]}}